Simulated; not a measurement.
{"formula": "Ti3Rh", "space_group": "Cmcm", "property": "electric field gradients and quadrupole couplings", "method": {"name": "r²SCAN", "program": "dft", "known_error": "In our tests on 74 crystals, none a known magnet or with a U, 83 quadrupole couplings lay typically 10% from the measured ones, but small ones can be far off, and in four salts with nearly degenerate d orbitals Fe's Mössbauer splittings were mostly 1.6 to 3 times too large."}, "notes": ["The gradients are for atoms at rest. Vzz is the tensor's principal value of largest size. A coupling is the size of eQVzz/h, for the isotope's tabulated quadrupole moment Q (Stone, IAEA, INDC(NDS)-0833, 2021). A site's number counts its element's sites in the structure's order.", "The gradients are those of the magnetic state, whose order, uneven filling of the orbitals or slight distortion can give a site a gradient or an asymmetry that the structure's symmetry forbids. Where it makes a site's atoms differ, the largest is given. An NQR line leaves out the hyperfine field of that order, which would split it.", "The remaining notes are on the crystal's structure and ground state.", "r²SCAN can give a metal moments that are too large, or that the real one lacks, and can choose the wrong order."], "caution": "Some of these results are doubtful; see the notes after them.", "values": {"sites": {"Ti1": {"Vzz_1e21_V_per_m2": 1.56, "asymmetry": 0.32, "Vzz_axis": "along a", "isotope": "49Ti", "quadrupole_coupling_size_MHz": 9.29, "highest_NQR_line_MHz": 1.97}, "Ti2": {"Vzz_1e21_V_per_m2": 1.0, "asymmetry": 0.46, "Vzz_axis": "towards a neighbouring Ti", "isotope": "49Ti", "quadrupole_coupling_size_MHz": 5.99, "highest_NQR_line_MHz": 1.26}, "Rh": {"Vzz_1e21_V_per_m2": -5.02, "asymmetry": 0.31}}}, "structure": {"cell": {"a": 6.395, "b": 8.88, "c": 4.422}, "sites": [["Ti", "4c", 0, 0.1096, 0.25], ["Ti", "8g", 0.2417, 0.3755, 0.25], ["Rh", "4c", 0, 0.6284, 0.25]], "relaxed_in": "r²SCAN", "starting_structure": "a calculated one from the Open Quantum Materials Database"}, "ground_state": {"method": "r²SCAN", "program": "dft", "energy_above_hull_meV_per_atom": 32, "magnetic_order": "antiferromagnetic"}, "notes_on_the_results": {"notes": ["At Rh, a coarser mesh of k-points may change the gradient by up to a quarter, or by 0.04 × 10²¹ V/m² where it is small.", "The remaining notes are on the crystal's structure and ground state.", "Another structure of this formula, one built by analogy with a form of Ti₃Ru, in space group Immm, lies 7 meV per atom below the crystal."]}, "run_times": {"this_property": ["r²SCAN single point with electric field gradients, 2 runs (16 atoms, spin-polarised): 44 s (336 k-points) and 71 s (700 k-points) on 16 vCPUs (AMD EPYC)."]}}